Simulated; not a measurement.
{"formula": "RbPb2CeCl8", "space_group": "P2/m", "property": "effective masses", "method": {"name": "r²SCAN+U without spin–orbit coupling or phonons, as the bare bands' conductivity masses, averaged over each edge's carriers at 300 K", "program": "The DFT code and BoltzTraP2 26.3.1"}, "notes": ["A carrier's mass is the harmonic mean over directions.", "The distance to the next band is the least at one k-point, among the states within 0.1 eV of the edge.", "A density-of-states mass is that of one band with both spins which would hold as many carriers.", "Spin–orbit coupling on its heavy atoms can change the masses markedly.", "The moments are held in their order, which a real crystal may have lost at 300 K. Another order, even of nearly the same energy, can halve or double a heavy mass.", "Values are capped at 50 mₑ. A heavier mass is only rough, and the interpolation's noise can make it far too light.", "These masses can depend strongly on the U, and with the same U two codes differed by a quarter in one of our tests. Real carriers in such a crystal may hop as small polarons, which are left out.", "Coordinates of k are in the reciprocal axes of the conventional cell.", "The remaining notes are on the crystal's structure and ground state.", "In our tests on UO₂, CeO₂ and CeF₃, the gap in r²SCAN+U was about 1 to 3 eV too narrow (against the measured gaps in Chen and Kaltsoyannis, J. Phys. Chem. C 126, 11426, 2022; Lukens et al., Chemical Science, 2023; and Itoh et al., Journal of Luminescence, 2009).", "With spin–orbit coupling a gap in r²SCAN+U is usually too narrow, so it needn't be nearer the real one than the gap without.", "r²SCAN+U can choose the wrong magnetic order, or give one to a crystal that really has none."], "caution": "Some of these results are doubtful; see the notes after them.", "structure": {"cell": {"a": 6.644, "b": 9.047, "c": 6.817, "beta": 90.7}, "sites": [["Rb", "1a", 0, 0, 0], ["Pb", "2l", 0.5, 0.2462, 0.5], ["Ce", "1b", 0, 0.5, 0], ["Cl", "2m", 0.2698, 0, 0.618], ["Cl", "2n", 0.2467, 0.5, 0.6679], ["Cl", "4o", 0.2467, 0.2819, 0.154]], "relaxed_in": "r²SCAN+U (U = 1 eV on Ce)", "starting_structure": "a calculated one from the Alexandria database"}, "values": {"electron_mass_mₑ": 25, "electron_masses_by_direction_mₑ": {"at 2° from [101]": 11, "at 3° from [10−1]": 47, "along b": "over 50"}, "electron_density_of_states_mass_mₑ": 13, "effective_density_of_conduction_states_at_300_K_per_cm3": 1.1e+21, "conduction_bottom_at": "zone-boundary point k = (0.5, 0.5, −0.5)", "distance_to_the_next_conduction_band_of_its_spin_eV": 0.0, "distance_to_the_conduction_bottom_of_the_other_spin_eV": 0.48, "hole_mass_mₑ": "over 50", "hole_masses_by_direction_mₑ": {"at 18° from [101]": "over 50", "at 20° from [10−1]": "over 50", "along b": "over 50"}, "hole_density_of_states_mass_mₑ": 20, "effective_density_of_valence_states_at_300_K_per_cm3": 2.3e+21, "valence_top_at": "zone-boundary point k = (0, 0.5, 0)", "distance_to_the_next_valence_band_of_its_spin_eV": 1.28, "distance_to_the_valence_top_of_the_other_spin_eV": 1.28}, "ground_state": {"method": "r²SCAN+U", "program": "dft", "energy_above_hull_meV_per_atom": 65, "magnetic_order": "ferromagnetic", "kind_of_order_is_decided_in_this_method": false}, "notes_on_the_results": {"notes": ["Electrons, whose edge lies at the zone-boundary point k = (0.5, 0.5, −0.5): 10.7 mₑ at 2° from [101], 47.1 at 3° from [10−1] and 350 along b, with a harmonic mean of 25.5. Their density-of-states mass, that of one band with both spins which would hold as many carriers as all their valleys do, is 12.6 mₑ. At the edge's own wavevector, the next band of its spin lies 0.05 eV higher. Among the states within 0.1 eV of the edge, that vertical distance falls to zero. The other spin's edge lies about 0.48 eV higher.", "The valence band comes within 0.02 eV of its top at the zone-boundary point k = (0.5, 0.5, −0.5) too.", "Holes, whose edge lies at the zone-boundary point k = (0, 0.5, 0): 11000 mₑ at 18° from [101], 16000 at 20° from [10−1] and over 100000 along b, with a harmonic mean of 19000. Their band comes within 0.02 eV of that edge at the zone-boundary point k = (0.5, 0.5, −0.5), where the gap counts as direct. Their density-of-states mass, that of one band with both spins which would hold as many carriers as all their valleys do, is 20.4 mₑ. At the edge's own wavevector, the next band of its spin lies 1.61 eV lower. Among the states within 0.1 eV of the edge, that vertical distance falls to about 1.28 eV. The other spin's edge lies about 1.28 eV lower.", "HSE06 puts the conduction bottom at zone-boundary point k = (0.5, 0, 0), so the electrons' masses may differ from these.", "HSE06 puts the valence top at zone-boundary point k = (0.5, 0, 0), so the holes' masses may differ from these.", "The gap of these bands, 2.11 eV, is well under HSE06's, 4.12, so their edges may be other states than the real ones, or have other shapes.", "The conduction band may be cerium's 4f, which r²SCAN misplaces.", "A check of the slopes at some points suggests that the interpolation makes the electrons about 10% too heavy.", "The remaining notes are on the crystal's structure and ground state.", "The magnetic order is undecided, since the lowest states are too close to rank with confidence."], "on_the_method": {"known_error": "We have no test on magnets or on bands as narrow as its electrons' and holes', whose masses depend strongly on the functional and the U, and whose real carriers often hop as small polarons."}}, "run_times": {"this_property": ["r²SCAN+U single point with band energies, 4 runs (12 atoms, 96 k-points, spin-polarised): from 77 s (bands at 48 k-points) to 2.8 min (bands at 320 k-points) on 16 vCPUs (Intel Xeon), summing to 7.5 min.", "BoltzTraP2, band interpolation and Boltzmann transport (12 atoms, 6 bands, 161 irreducible k-points): 3 s on 4 vCPUs (Intel Xeon).", "Together these used 2.0 vCPU-hours."]}}